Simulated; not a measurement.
{"formula": "C6H7O2P", "space_group": "Pna2_1", "property": "band gap under pressure", "method": {"name": "r²SCAN+rVV10, from cells of slightly less and more volume with the shape and atoms relaxed, at 0 K", "program": "dft", "known_error": "In our tests of r²SCAN on nine mostly stiff crystals without moments, the gap's dE/d ln V was on average 1.0 eV from the measured one and its dE/dP 7 meV per GPa, though a soft crystal's error per GPa can be many times that."}, "notes": ["Its molecules, chains or layers are only weakly bound to one another, so the modulus, and any slope per GPa, is rough.", "The remaining notes are on the crystal's structure and ground state.", "In a crystal of molecules, the gap in r²SCAN+rVV10 was typically 35 to 45% narrower than by G₀W₀ in our tests."], "structure": {"cell": {"a": 7.548, "b": 5.393, "c": 14.938}, "sites": [["C", "4a", 0.0709, 0.2117, 0], ["C", "4a", 0.1189, 0.1856, 0.0893], ["C", "4a", 0.1189, 0.0301, 0.9379], ["C", "4a", 0.2151, 0.9792, 0.1167], ["C", "4a", 0.2105, 0.8188, 0.9663], ["C", "4a", 0.241, 0.2943, 0.5555], ["H", "4a", 0.0687, 0.0908, 0.2988], ["H", "4a", -0.0015, 0.3741, 0.978], ["H", "4a", 0.0835, 0.3285, 0.137], ["H", "4a", 0.1549, 0.5526, 0.2804], ["H", "4a", 0.1675, 0.1327, 0.5774], ["H", "4a", 0.256, 0.1751, 0.4185], ["H", "4a", 0.2409, 0.463, 0.6856], ["P", "4a", 0.0672, 0.0747, 0.8223], ["O", "4a", 0.0172, 0.3399, 0.8052], ["O", "4a", 0.2756, 0.4726, 0.2654]], "relaxed_in": "r²SCAN+rVV10", "starting_structure": "a measured one from the Crystallography Open Database"}, "values": {"gap_slope_with_pressure_meV_per_GPa": -137, "gap_slope_with_log_volume_eV": 1.62, "least_direct_gap_slope_with_log_volume_eV": 1.86, "hydrostatic_bulk_modulus_GPa": 11.8}, "ground_state": {"method": "r²SCAN+rVV10", "program": "dft", "energy_above_hull_meV_per_atom": 138, "band_gap_eV": 4.28, "magnetic_order": "none"}, "notes_on_the_results": {"notes": ["With 2% less and more volume (steps of 0.02 in ln V), and the shape and atoms relaxed, the pressure changes by +0.26 and −0.21 GPa, which is a bulk modulus of 11.8 GPa. Each 1% of volume changes a by 0.23%, b by 0.50% and c by 0.27%.", "The r²SCAN+rVV10 gap changes by −33 meV when squeezed and by +31 meV when stretched, so dE/d ln V is 1.62 eV and dE/dP is −137.2 meV per GPa.", "The least direct gap changes by −38 meV when squeezed and by +37 meV when stretched, so its dE/d ln V is 1.86 eV and its dE/dP is −157.3 meV per GPa.", "The remaining notes are on the crystal's structure and ground state.", "Its volume ends 7% smaller than in the measured structure from which it began. The calculation leaves out thermal and zero-point expansion."]}, "run_times": {"this_property": ["r²SCAN+rVV10 relaxation in a fixed cell, 8 runs (64 atoms, 64 k-points): from 27 s (1 step) to 2.3 min (6 steps) on 16 vCPUs (Intel Xeon), summing to 11 min.", "r²SCAN+rVV10 single point with band energies, 3 runs (64 atoms): from 29 s (18 k-points, bands at 31 k-points) to 43 s (24 k-points, bands at 33 k-points) on 16 vCPUs (Intel Xeon), summing to 1.7 min.", "Together these used 3.5 vCPU-hours."]}}